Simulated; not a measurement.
{"formula": "CaCoRhB2", "space_group": "I-4m2", "property": "electric field gradients and quadrupole couplings", "method": {"name": "r²SCAN", "program": "dft", "known_error": "In our tests on 74 crystals, 83 quadrupole couplings of various elements lay typically 10% from the measured ones, and within 25% four times in five, though small ones can be far off."}, "notes": ["The gradients are for atoms at rest. Vzz is the tensor's principal value of largest size. A coupling is the size of eQVzz/h, for the isotope's tabulated quadrupole moment Q (Stone, IAEA, INDC(NDS)-0833, 2021).", "The remaining notes are on the crystal's structure and ground state.", "r²SCAN puts the magnetic metals Cr, Fe and Co too low in energy beside many of their compounds, so one that has been made can seem unstable, most of all where that element is among its competing phases."], "caution": "Some of these results are doubtful; see the notes after them.", "values": {"sites": {"Ca": {"Vzz_1e21_V_per_m2": -3.54, "asymmetry": 0.0, "isotope": "43Ca", "quadrupole_coupling_size_MHz": 3.5, "highest_NQR_line_MHz": 0.749}, "Co": {"Vzz_1e21_V_per_m2": 1.58, "asymmetry": 0.0, "isotope": "59Co", "quadrupole_coupling_size_MHz": 16.1, "highest_NQR_line_MHz": 3.45}, "Rh": {"Vzz_1e21_V_per_m2": 11.1, "asymmetry": 0.0}, "B": {"Vzz_1e21_V_per_m2": 1.18, "asymmetry": 0.04, "Vzz_axis": "along c", "isotope": "11B", "quadrupole_coupling_size_MHz": 1.16, "highest_NQR_line_MHz": 0.58}}}, "structure": {"cell": {"a": 3.712, "c": 9.841}, "sites": [["Ca", "2a", 0, 0, 0], ["Co", "2c", 0, 0.5, 0.25], ["Rh", "2d", 0, 0.5, 0.75], ["B", "4e", 0, 0, 0.3343]], "relaxed_in": "r²SCAN", "starting_structure": "a calculated one from the Alexandria database"}, "ground_state": {"method": "r²SCAN", "program": "dft", "energy_above_hull_meV_per_atom": 71, "magnetic_order": "none"}, "notes_on_the_results": {"notes": ["By Löwdin's projections, B's p orbital along the axis of Vzz holds 0.79 electrons, and the two across it 0.89 each on average. These counts move charge from anions to cations, so they compare only between sites with like neighbours, and to about 0.03 electron. In our tests an imbalance of under 0.2 electron followed the gradient poorly.", "At Ca, Co and Rh, a coarser mesh of k-points may change the gradient by up to a quarter, or by 0.04 × 10²¹ V/m² where it is small."]}, "run_times": {"this_property": ["r²SCAN single point with electric field gradients, 2 runs (5 atoms): 20 s (3,087 k-points) and 44 s (6,561 k-points) on 4 vCPUs (Intel Xeon).", "r²SCAN single point (5 atoms, 1,600 k-points): 19 s on 4 vCPUs (AMD EPYC).", "Together these used 5.5 vCPU-minutes."]}}